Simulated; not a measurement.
{"formula": "La3Si6N11", "space_group": "P4bm", "property": "band gap", "method": {"name": "HSE06, without phonons or spin–orbit coupling, but for the values that name the coupling", "program": "dft"}, "values": {"band_gap_eV": 4.28, "gap_type": "direct", "valence_top_at": "Z", "conduction_bottom_at": "Z", "least_direct_gap_eV": 4.28, "band_gap_with_spin_orbit_eV": 4.28}, "structure": {"cell": {"a": 10.197, "c": 4.85}, "sites": [["La", "2a", 0, 0, 0], ["La", "4c", 0.181, 0.681, 0.0132], ["Si", "4c", 0.3833, 0.8833, 0.0442], ["Si", "8d", 0.0783, 0.2094, 0.5344], ["N", "2b", 0.5, 0, 0.0696], ["N", "4c", 0.3463, 0.8463, 0.6981], ["N", "8d", 0.0744, 0.233, 0.1817], ["N", "8d", 0.0799, 0.822, 0.6406]], "relaxed_in": "r²SCAN", "starting_structure": "a measured one from the Crystallography Open Database"}, "ground_state": {"method": "r²SCAN", "program": "dft", "energy_above_hull_meV_per_atom": 0, "band_gap_eV": 3.45, "magnetic_order": "none"}, "notes_on_the_results": {"notes": ["Spin–orbit coupling doesn't change the gap in r²SCAN on this structure, and so is taken not to change HSE06's."], "on_the_method": {"known_error": "In our tests on crystals other than halides to which it gave 4 to 6 eV, HSE06 missed 14 measured band gaps by 0.4 eV on average, nearly always too narrow, and 28 edges of absorption by as much, either way."}}, "run_times": {"this_property": ["HSE06 single point with band energies (40 atoms, 12 k-points, bands at 2 k-points): 43 s on 16 vCPUs (AMD EPYC).", "r²SCAN+SOC single point with band energies (40 atoms, 24 k-points, with a search for the band edges over many further k-points): 3.0 min on 16 vCPUs (AMD EPYC).", "Together these used 59 vCPU-minutes.", "Of these, the runs added for a study of the band edges with spin–orbit coupling (methods run: r²SCAN+SOC) used 47 vCPU-minutes.", "A calculation may also rest on runs that weren't added for it."]}}